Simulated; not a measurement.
{"material": "amorphous TeO₂", "defect": "H in place of O", "method": "These results are calculated by density functional theory, in the hybrid HSE06 unless a key names another functional. The film is modelled by 6 periodic cells, with no surface, which were chosen from 8 for a low energy and a wide gap. First the learned potential PET-MAD-S 1.6 quenched them from the melt at about 50 K/ps, with springs to keep hot anions from pairing. r²SCAN then aged each by keeping whichever of over 100 local disturbances lowered it, and r²SCAN+rVV10 relaxed it to zero stress. Plain r²SCAN then relaxed its atoms once more. Each site is a random O atom of a cell. The film only relaxes about the defect, and isn't melted or annealed with it, so an impurity that was there during growth may be bonded otherwise. Our plane-wave PAW DFT code relaxed each charge at fixed volume and spin, first in r²SCAN (500 eV) from distorted starts and from the neighbouring charges' structures, and then in HSE06 (450 eV) from the best of those, at Γ. Spin–orbit coupling and zero-point motion are left out. Charged cells have Kumagai and Oba's correction, and vertical levels that of Gake et al., both in our own code, with the film's dielectric constants from perturbation theory in r²SCAN, at Γ in one to three of its cells.", "known_error": "In our tests, mostly on vacancies, H and main-group guests in oxides and nitrides, a site's thermodynamic level in HSE06 moved by 0.05 eV in VASP at the same structures (root mean square), by 0.2 in a cell four times as large, and by 0.2 with 60% more starts, which moved a mean of six sites by 0.1. Most hardly moved, and a few by 1 eV or more. Those starts moved HSE06's vertical levels by 0.4 eV, and formation energies in both HSE06 and r²SCAN by 0.2, apart from two sites in Si₃N₄. Where we compared them, HSE06's gaps of such cells lay from about 1.5 eV under measured ones (SiO₂ and AlN) to about 1 over (Nb₂O₅), so whether a level near an edge is in a real film's gap isn't settled.", "check_against_measurements": "In HSE06, eleven vertical levels in amorphous oxides were 0.9 eV from measured absorption, photoemission and detrapping energies (root mean square), which misses our bar of 0.6, though an absorption also has the attraction that these leave out. The error in a change was 1.2 eV, against 2.1 for predicting none. HSE06's thermodynamic levels in two silicate glasses failed against redox potentials in melts: under 80% of pairs were in order, and changes were worse than predicting none. A melt compensates each charge and these cells don't, and the errors follow the defect's charge, by about 1 eV for each unit.", "definitions": "A level is the Fermi level at which two relaxed charges are equal in energy, whatever barrier lies between them. A vertical level keeps the atoms of its first charge, and has no attraction between electron and hole. Each method's edges are its own highest filled and lowest empty levels of the same cell with nothing added. They can be tail states, and they and the film's own traps can lie on the miscoordinated atoms that a fast quench leaves. U is the level at which a charge gains an electron less that at which it loses one. It is given only at sites where every carrier is on or beside the defect, so its mean needn't be the difference of the mean levels. A carrier counts as spread if under about half of it lies in a sphere of 15 atoms' volume. So small a cell can't hold a shallow, hydrogen-like state. A state with no unpaired electron is spin-restricted. Each method has its own state of each charge, which is the lowest that it found, except that one with a spread carrier has to be 0.7 eV lower to count, and one with a carrier trapped elsewhere 0.5 eV. Charges that weren't tried can be lower, as the film itself can trap further carriers. A bond is any contact within 0.45 Å of the covalent radii's sum that no third atom bridges at over 80°. Formation energies have the Fermi level at the method's own valence edge, and exchange atoms with H₂ molecules and O₂ molecules. They leave out what the glass itself gained, where undoing the defect shows a gain. An atom's spin or share is that in its Voronoi cell.", "charges_tried": ["+1", "0", "−1"], "site": "1 of 6", "place_angstrom": [6.19, 1.81, 3.61], "bonds_of_the_O_that_was_there_in_r2scan": "Te at 1.95, Te at 1.97 Å", "the_host_cells_atoms_by_number_of_bonds_in_r2scan": {"O": {"1": 5, "2": 60, "3": 3}, "Te": {"3": 7, "4": 22, "5": 5}}, "structure_before_relaxing_made_from_the_r2scan_host": {"lattice_angstrom": [[11.894, 0.206, -0.217], [0.2, 11.79, -0.19], [-0.205, -0.193, 11.288]], "positions_angstrom": {"O1": [2.21, 4.46, 8.85], "O2": [6.53, 3.97, 1.9], "O3": [2.12, 2.69, 11.15], "O4": [11.1, 4.99, 8.81], "O5": [1.44, 1.17, 5.72], "O6": [6.13, 6.05, 4.78], "O7": [7.76, 10.68, 8.8], "O8": [3.47, 2.15, 4.01], "O9": [0.58, 11.64, 7.72], "O10": [4.04, 11.65, 2.13], "O11": [8.65, 6.11, 3.17], "O12": [6.96, 3.27, 10.67], "O13": [4.02, 6.39, 2.99], "O14": [11.91, 0.46, 3.12], "O15": [9.44, 11.64, 6.74], "O16": [11.29, 5.14, 3.7], "O17": [0.77, 2.65, 7.85], "O18": [10.37, 1.85, 8.34], "O19": [0.16, 1.11, 0.31], "O20": [1.53, 3.84, 5.08], "O21": [10.09, 8.66, 6.51], "O22": [5.46, 8.02, -0.39], "O23": [8.98, 9.39, 4.26], "O24": [7.73, 1.47, 8.66], "O25": [0.63, 7.56, 5.93], "O26": [10.71, 2.7, 3.74], "O27": [9.39, 2.39, 10.83], "O28": [6.33, 3.64, 8.11], "O29": [0.35, 8.3, 0.06], "O30": [11.64, 10.17, 4.73], "O31": [12.02, 7.44, 8.4], "O32": [8.0, 5.2, 6.69], "O33": [4.45, 2.4, 1.49], "O34": [3.13, 10.97, 8.52], "O35": [6.31, 9.31, 4.56], "O36": [0.74, 5.66, 11.02], "O37": [1.7, 5.24, 2.71], "O38": [11.4, 3.94, 1.26], "O39": [2.45, 9.65, 5.96], "O40": [6.12, 10.71, 0.48], "O41": [1.03, 10.29, 10.0], "O42": [5.08, 10.09, 6.92], "O43": [4.25, 8.02, 4.93], "O44": [8.81, 5.07, 0.49], "O45": [7.54, 7.85, 6.52], "O46": [4.6, 9.09, 2.47], "O47": [10.01, 6.34, 5.62], "O48": [10.79, 3.91, 6.27], "O49": [5.95, 3.59, 5.44], "O50": [4.11, 0.69, 6.38], "O51": [7.52, 6.53, 9.45], "O52": [8.77, 10.65, 0.3], "O53": [3.41, 1.8, 8.74], "O54": [4.81, 6.1, 9.04], "O55": [1.64, 10.48, 1.33], "O56": [2.61, 7.63, 10.27], "O57": [3.59, 5.32, 0.14], "O58": [3.02, 0.16, 11.17], "O59": [1.59, 7.94, 3.24], "O60": [7.55, 11.6, 4.53], "O61": [8.55, 2.24, 5.02], "O62": [9.66, 8.86, 9.7], "O63": [9.25, 0.77, 2.26], "O64": [7.17, 1.32, 0.73], "O65": [2.77, 7.43, 7.61], "O66": [7.71, 7.5, 0.85], "O67": [11.44, 9.77, 2.12], "Te68": [6.1, 5.13, 6.54], "Te69": [9.26, 6.58, 1.53], "Te70": [10.16, 0.87, 3.9], "Te71": [7.91, 9.32, 10.11], "Te72": [1.35, 8.66, 7.29], "Te73": [10.76, 8.46, 4.71], "Te74": [4.12, 7.83, 9.1], "Te75": [2.84, 1.34, 1.45], "Te76": [12.37, 4.76, 7.45], "Te77": [7.64, 11.56, 1.57], "Te78": [4.21, 9.98, 5.25], "Te79": [1.49, 0.18, 9.62], "Te80": [2.44, 6.72, 0.54], "Te81": [5.63, 7.49, 3.6], "Te82": [6.3, 6.21, 10.78], "Te83": [2.8, 2.44, 5.76], "Te84": [0.64, 3.61, 3.24], "Te85": [5.13, 3.34, 3.06], "Te86": [1.01, 10.26, 3.34], "Te87": [6.88, 1.57, 5.43], "Te88": [11.19, 6.9, 9.94], "Te89": [11.53, 1.53, 6.77], "Te90": [3.37, 3.54, 10.01], "Te91": [9.76, 4.54, 4.77], "Te92": [4.47, 0.24, 8.17], "Te93": [7.79, 9.93, 5.64], "Te94": [7.96, 3.34, 9.02], "Te95": [9.04, 7.0, 7.18], "Te96": [11.92, 10.37, 0.14], "Te97": [2.41, 6.52, 4.06], "Te98": [9.42, 11.98, 8.54], "Te99": [8.15, 3.11, 1.05], "Te100": [4.36, 10.14, 0.96], "Te101": [11.28, 2.83, 10.88], "H102": [6.19, 1.81, 3.61]}}, "gap_in_hse06_ev": 4.0, "gap_in_r2scan_ev": 3.18, "levels": [{"charges": "+1/0", "above_valence_edge_in_hse06_ev": 2.63, "below_conduction_edge_in_hse06_ev": 1.37, "above_valence_edge_in_r2scan_ev": 2.1, "notes_on_hse06": ["Here the spin changes on the atoms beside the H, and hardly on the H itself."]}, {"charges": "0/−1", "above_valence_edge_in_hse06_ev": 2.09, "below_conduction_edge_in_hse06_ev": 1.91, "above_valence_edge_in_r2scan_ev": 1.68, "notes_on_hse06": ["Here the spin changes on the atoms beside the H, and hardly on the H itself."]}, {"charges": "+1/−1", "above_valence_edge_in_hse06_ev": 2.36, "below_conduction_edge_in_hse06_ev": 1.64, "above_valence_edge_in_r2scan_ev": 1.89}], "vertical_levels": [{"from_charge": "0", "to_charge": "+1", "above_valence_edge_in_hse06_ev": 0.31, "below_conduction_edge_in_hse06_ev": 3.69}, {"from_charge": "0", "to_charge": "−1", "above_valence_edge_in_hse06_ev": 2.98, "below_conduction_edge_in_hse06_ev": 1.02}, {"from_charge": "−1", "to_charge": "0", "above_valence_edge_in_hse06_ev": 1.12, "below_conduction_edge_in_hse06_ev": 2.88}], "u_by_charge_in_hse06_ev": {"0": -0.54}, "states_in_hse06": [{"charge": "+1", "unpaired_electrons": 0, "lowest_of_the_charges_tried_at_fermi_levels": "below 2.36 eV", "formation_energy_in_hse06_ev": 0.54, "formation_energy_in_r2scan_ev": 1.21, "correction_included_in_hse06_ev": -0.01, "bonds_of_the_added_H": "Te at 1.66 Å", "unpaired_electrons_tried_in_either_method": [0], "starts": {"HSE06": 1, "r²SCAN": 8}, "largest_force_ev_per_angstrom": 0.037, "relaxed_positions_of_atoms_that_moved_over_0.15_angstrom": {"O5": [1.43, 1.22, 5.88], "O6": [5.81, 5.81, 4.87], "O7": [7.95, 10.53, 8.73], "O9": [0.38, 11.73, 7.83], "O12": [6.95, 3.16, 10.83], "O14": [12.07, 0.43, 3.12], "O15": [9.12, 11.88, 6.67], "O17": [0.71, 2.7, 7.99], "O18": [10.16, 1.92, 8.25], "O23": [8.94, 9.53, 4.23], "O24": [7.77, 1.33, 9.06], "O26": [10.86, 2.68, 3.78], "O28": [6.49, 3.49, 8.22], "O40": [6.3, 10.64, 0.73], "O45": [7.52, 7.78, 6.16], "O49": [6.15, 3.25, 5.47], "O51": [7.58, 6.94, 9.39], "O52": [8.86, 10.89, 0.23], "O54": [4.9, 6.3, 8.9], "O60": [7.13, 11.8, 4.76], "O61": [8.66, 2.12, 4.92], "O62": [9.78, 8.89, 9.94], "O63": [9.42, 0.77, 2.28], "O64": [7.1, 1.36, 1.19], "Te68": [6.05, 4.78, 6.56], "Te70": [10.35, 0.85, 3.89], "Te71": [8.02, 9.36, 10.21], "Te77": [7.85, 11.52, 1.72], "Te81": [5.52, 7.33, 3.7], "Te82": [6.32, 6.36, 10.61], "Te87": [7.43, 1.4, 6.07], "Te93": [7.67, 9.77, 5.62], "Te94": [8.05, 3.22, 9.27], "Te95": [8.93, 6.95, 7.06], "Te99": [8.11, 3.16, 1.22], "Te100": [4.51, 10.1, 1.01], "H102": [5.97, 1.84, 3.41]}}, {"charge": "0", "unpaired_electrons": 1, "carriers": "on or beside the defect", "formation_energy_in_hse06_ev": 3.17, "formation_energy_in_r2scan_ev": 3.31, "bonds_of_the_added_H": "Te at 1.67 Å", "atoms_with_most_spin": [{"atom": "Te85", "spin": 0.55, "from_the_added_atom_angstrom": 2.5, "bonds": "O at 1.91, O at 1.94, O at 2.37 Å"}, {"atom": "O2", "spin": 0.1, "from_the_added_atom_angstrom": 3.7, "bonds": "Te at 1.91, Te at 2.02 Å"}], "unpaired_electrons_tried_in_either_method": [1], "starts": {"HSE06": 1, "r²SCAN": 13}, "largest_force_ev_per_angstrom": 0.026, "relaxed_positions_of_atoms_that_moved_over_0.15_angstrom": {"O2": [6.49, 4.1, 1.73], "O7": [7.85, 10.54, 8.69], "O11": [8.67, 5.87, 3.11], "O24": [7.75, 1.34, 8.76], "O33": [4.38, 2.46, 1.37], "O35": [6.27, 9.18, 4.66], "O51": [7.56, 6.78, 9.43], "O52": [8.8, 10.82, 0.16], "O54": [4.87, 6.25, 8.98], "O60": [7.43, 11.46, 4.57], "O61": [8.3, 2.13, 4.46], "O64": [7.08, 1.38, 1.01], "Te85": [5.11, 3.45, 2.87], "H102": [5.74, 1.49, 4.25]}}, {"charge": "−1", "unpaired_electrons": 0, "carriers": "on or beside the defect", "lowest_of_the_charges_tried_at_fermi_levels": "above 2.36 eV", "formation_energy_in_hse06_ev": 5.26, "formation_energy_in_r2scan_ev": 4.99, "correction_included_in_hse06_ev": 0.1, "bonds_of_the_added_H": "Te at 1.70 Å", "unpaired_electrons_tried_in_either_method": [0, 2], "starts": {"HSE06": 1, "r²SCAN": 20}, "largest_force_ev_per_angstrom": 0.04, "relaxed_positions_of_atoms_that_moved_over_0.15_angstrom": {"O2": [6.42, 4.19, 1.6], "O6": [5.96, 5.98, 4.82], "O7": [7.94, 10.48, 8.79], "O11": [8.63, 5.79, 3.06], "O15": [9.7, 11.54, 6.84], "O18": [10.44, 1.76, 8.44], "O23": [8.95, 9.0, 4.22], "O24": [7.8, 1.28, 8.77], "O28": [6.38, 3.45, 8.06], "O33": [4.33, 2.47, 1.33], "O44": [8.85, 5.12, 0.33], "O46": [4.71, 9.19, 2.54], "O49": [6.06, 3.42, 5.33], "O51": [7.55, 6.97, 9.46], "O52": [8.73, 10.86, 0.35], "O54": [4.92, 6.28, 8.94], "O60": [8.0, 11.4, 4.46], "O61": [8.53, 2.13, 4.89], "O62": [9.72, 8.84, 10.1], "O63": [9.13, 0.89, 2.37], "O64": [7.05, 1.47, 0.87], "Te68": [6.05, 4.89, 6.48], "Te70": [10.01, 0.91, 4.02], "Te71": [7.95, 9.33, 10.28], "Te77": [7.6, 11.69, 1.64], "Te82": [6.31, 6.31, 10.66], "Te85": [5.07, 3.52, 2.81], "Te87": [6.82, 1.3, 5.25], "Te93": [7.91, 9.81, 5.6], "Te94": [7.99, 3.15, 8.95], "Te98": [9.53, 11.85, 8.62], "H102": [6.0, 2.19, 3.32]}}]}